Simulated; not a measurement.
{"molecule": "FeBr(CO)4", "what": "How bromotetracarbonyliron ionises, takes up an electron and breaks into ions, in the gas", "formula": "C4BrFeO4", "ligands": {"CO": "carbonyl"}, "about": "Each species is calculated as one molecule in vacuum, in its lowest form found. Molecules are chosen to fill series, and some have never been made.", "series": ["The ions of MBr(CO)4, in the gas", "The ions of Fe(CO)4X, in the gas", "The ions of FeBrₙ(CO)4, in the gas", "The ions of FeBr(CO)ₙ, in the gas", "Ions by the loss of Br from MBr(CO)4, in the gas", "Ions by the loss of X from Fe(CO)4X, in the gas", "Ions by the loss of Br from FeBr(CO)ₙ, in the gas", "Ions by the loss of CO from MBr(CO)4, in the gas", "Ions by the loss of CO from Fe(CO)4X, in the gas", "Ions by the loss of CO from FeBrₙ(CO)4, in the gas", "Ions by the loss of CO from FeBr(CO)ₙ, in the gas"], "method": {"program": "PySCF 2.15.1, with density fitting. Our own code converges most of its orbitals, by direct minimisation, moves the atoms, and does some of its sums in a faster order.", "structures": "Relaxed in ωB97X-D3(BJ) and def2-TZVP (def2-SVP on C and H past 12 atoms), with core potentials beyond Kr, and with diffuse s and p functions for an anion. Differences of its forces gave the harmonic vibrations. Hirshfeld's charges and spins rest on spherical, spin-restricted Hartree–Fock atoms in their ground configurations, with fractional fillings.", "search": "A neutral's shapes, conformers and spins were searched with the learned potential OrbMol-v2, and then with DFT. Each ion was relaxed in its likely spins, first in def2-SVP, from the neutral's structure, from forms that the potential proposed and, with up to 8 atoms, from stretched and bent ones. It's the lowest form that any start reached, even if its bonds changed. Other isomers weren't searched for, and may lie lower.", "energies": "Differences of single points on those structures, with all electrons and scalar relativity (X2C), in x2c-TZVPPall with diffuse s, p and d functions (on H, x2c-TZVPall with a diffuse s). Each electronic state is the lowest found in ωB97X-D3(BJ), and the other methods start from it. Open shells are unrestricted, and so is a singlet where that was found to lower it. The main method is ωB97M-V, whose VV10 term is added after convergence, and B2GP-PLYP is a double hybrid. Each species has the spin that is lowest in ωB97M-V, unless all three other functionals put another lower. PBE0, and r²SCAN more so, tend to spread a hole or an extra electron too widely, which makes such ions too stable. An anion counts only if it holds its electron, in ωB97M-V and at its own structure, since the energy of one that doesn't depends on the basis.", "shared_terms": "Every method's value includes the same spin–orbit shift, from two-component X2C with Boettger's screening, in a split-valence basis, with 30% exact and 70% non-collinear Slater exchange, whose spin part is scaled where a transition metal's spin would otherwise change. In tests that scaling itself lowered a state by up to 0.14 eV (2% of an ionisation energy), and which states had it isn't recorded. The shift can also miss much of a degenerate level's lowering, which matters most in small radicals of heavy metals. Adiabatic values and thresholds are for 0 K, with the same unscaled zero-point energies. Vertical ones have none. An affinity is positive where the anion lies below the neutral.", "neutrals_whose_search_was_refined_in_PBE0-D3(BJ)_in_dft": ["Fe(CO)4", "CO"]}, "checks_against_measurements": ["On 24 measured vertical ionisation energies of transition metals' compounds (d⁰ and d¹⁰ halides and oxides, metallocenes and two carbonyls), ωB97M-V is off by a mean of 0.22 eV (2.3%), which passes the limit of 5% that was set beforehand, as do its trends. It had no case like this one, so this counts as unchecked.", "On 23 measured adiabatic ionisation energies of transition metals' compounds (small oxides, carbonyls, Cp compounds and three monofluorides), ωB97M-V is off by a mean of 0.22 eV (2.9%), which passes the limit of 5% that was set beforehand, as do its trends. It had no case like this one, so this counts as unchecked.", "On 36 measured adiabatic electron affinities of transition metals' compounds (mostly oxides and carbonyls, with only two halides), ωB97M-V is off by a mean of 0.20 eV (9.8%), which passes the limit of 12% that was set beforehand, as do its trends. It had no case like this one, so this counts as unchecked.", "On 14 measured vertical detachment energies (two thirds of them of metal halides' closed-shell anions), ωB97M-V is off by a mean of 0.13 eV (2.7%), but that is too few to judge. It gave no value for 1 more. Its mean signed error is -2.0%, and its largest is 0.22 eV. Its differences between related molecules are 17% off, and 5 of the 5 that are clearly not zero have the right sign. The other methods' mean errors are PBE0-D3(BJ) 11.1% on 14, r²SCAN-D4 15.0% on 14, B2GP-PLYP-D3(BJ) 5.4% on 14, CCSD(T) 1.2% on 14.", "On 16 measured thresholds of dissociative ionisation (of halomethanes, three hydrides and three carbonyls), ωB97M-V is off by a mean of 0.25 eV (2.1%), which passes the limit of 3% that was set beforehand, as do its trends. It had no case like this one, so this counts as unchecked.", "Vertical affinities and the other thresholds have no check of their own."], "check_of_the_search": "120 of these molecules, of up to 25 atoms, were drawn at random and calculated again from other starts, with twice the search. Of 63 main-group ones, 59 kept their ionisation energies and adiabatic affinity within 0.05 eV (about 0.5% of an ionisation energy), and in 1 a value changed by over 0.2 eV or only one search found the ion. Of 57 with a transition metal, 54 kept their ionisation energies and adiabatic affinity within 0.05 eV (about 0.5% of an ionisation energy), and in none a value changed by over 0.2 eV or only one search found the ion.", "check_in_a_second_code": "Psi4 1.11 repeated ωB97M-V's single points for 56 small molecules drawn at random, from its own first guess and with no search for the electronic state. Of 99 adiabatic ionisation energies and affinities, 88 agree within 0.02 eV (about 0.2% of an ionisation energy, or 1% of an affinity), and 9 differ by over 0.1 eV. In 8 of those Psi4's total energies are the higher, as they would be if it stopped in a higher state. The median difference is 0.3 meV. ", "doubts": ["Some of these results are doubtful; see the notes after them."], "ionisation": {"vertical_ionisation_energy": {"eV": {"ωB97M-V": 8.15, "PBE0-D3(BJ)": 8.36, "r²SCAN-D4": 8.39, "B2GP-PLYP-D3(BJ)": 8.99}, "agreement": "They agree on its sign, and span 0.84 eV (10% of ωB97M-V's).", "of_which_eV": {"spin–orbit": -0.01}}, "adiabatic_ionisation_energy": {"eV": {"ωB97M-V": 7.91, "PBE0-D3(BJ)": 8.2, "r²SCAN-D4": 8.34, "B2GP-PLYP-D3(BJ)": 8.89}, "agreement": "They agree on its sign, and span 0.98 eV (12% of ωB97M-V's).", "of_which_eV": {"zero-point": 0.02, "spin–orbit": -0.01}}, "the_ion's_relaxation_from_the_neutral's_structure_in_ωB97M-V_eV": -0.27, "the_orbital_that_is_emptied_in_ωB97M-V": {"percent_on": {"Fe 3d": 64, "Br 4p": 11, "C 2p": 9, "C 2s": 8, "O 2p": 4}, "rms_radius_Å": 1.5, "without_that_electron_it_is_a": "singlet"}}, "attachment": {"vertical_electron_affinity": {"eV": {"ωB97M-V": 1.65, "PBE0-D3(BJ)": 1.78, "r²SCAN-D4": 2.05, "B2GP-PLYP-D3(BJ)": 3.12}, "agreement": "They agree on its sign, and span 1.47 eV (89% of ωB97M-V's).", "of_which_eV": {"spin–orbit": 0.0}}, "adiabatic_electron_affinity": {"eV": {"ωB97M-V": 2.33, "PBE0-D3(BJ)": 2.53, "r²SCAN-D4": 2.88, "B2GP-PLYP-D3(BJ)": 3.92}, "agreement": "They agree on its sign, and span 1.59 eV (68% of ωB97M-V's).", "of_which_eV": {"zero-point": -0.01, "spin–orbit": 0.0}}, "anion's_vertical_detachment_energy": {"eV": {"ωB97M-V": 3.29, "PBE0-D3(BJ)": 3.38, "r²SCAN-D4": 3.54, "B2GP-PLYP-D3(BJ)": 4.58}, "agreement": "They agree on its sign, and span 1.29 eV (39% of ωB97M-V's).", "of_which_eV": {"spin–orbit": -0.01}}, "the_ion's_relaxation_from_the_neutral's_structure_in_ωB97M-V_eV": -0.69, "the_extra_electron's_orbital_in_the_relaxed_anion_in_ωB97M-V": {"percent_on": {"Fe 3d": 58, "C 2p": 18, "O 2p": 12, "Br 4p": 4, "C 2s": 4}, "rms_radius_Å": 1.6, "without_that_electron_it_is_a": "doublet"}}, "breaking": {"a_threshold_is": "The least energy that an electron has to bring, for two parts at rest in their lowest forms. An ion can appear later than that, since no barrier or rate of breaking is calculated, and attachment happens only at the molecule's resonances, which aren't calculated either. A negative threshold means that the step gives out energy. To break a bond into neutrals or an ion pair, an electron usually has to excite the molecule first, which can take several eV more than the energy given. Only the breaks that are listed were calculated, and another, such as one within a ligand or the loss of H2 or HX, may need less.", "breaks": [{"parts": [{"species": "Fe(CO)4", "name": "tetracarbonyliron", "spins": {"Fe(CO)4": "triplet", "Fe(CO)4⁺": "doublet", "Fe(CO)4⁻": "doublet"}, "in_ωB97M-V_eV": {"adiabatic ionisation energy": 6.96, "adiabatic electron affinity": 1.92}}, {"species": "Br", "name": "bromine atom", "spins": {"Br": "doublet", "Br⁺": "triplet", "Br⁻": "singlet"}, "in_ωB97M-V_eV": {"adiabatic ionisation energy": 11.71, "adiabatic electron affinity": 3.23}}], "thresholds": [{"bond dissociation energy at 0 K": "FeBr(CO)4 → Fe(CO)4 + Br", "eV": {"ωB97M-V": 2.69, "PBE0-D3(BJ)": 2.65, "r²SCAN-D4": 2.66, "B2GP-PLYP-D3(BJ)": 2.75}, "agreement": "They agree on its sign, and span 0.10 eV (4% of ωB97M-V's).", "of_which_eV": {"zero-point": -0.06, "spin–orbit": -0.15}}, {"dissociative ionisation": "e⁻ + FeBr(CO)4 → Fe(CO)4⁺ + Br + 2 e⁻", "eV": {"ωB97M-V": 9.65, "PBE0-D3(BJ)": 9.94, "r²SCAN-D4": 10.4, "B2GP-PLYP-D3(BJ)": 10.3}, "agreement": "They agree on its sign, and span 0.75 eV (8% of ωB97M-V's).", "of_which_eV": {"zero-point": -0.03, "spin–orbit": -0.15}, "dissociation_energy_of_FeBr(CO)4⁺_into_these_in_ωB97M-V_eV": 1.74}, {"dissociative ionisation": "e⁻ + FeBr(CO)4 → Fe(CO)4 + Br⁺ + 2 e⁻", "eV": {"ωB97M-V": 14.4, "PBE0-D3(BJ)": 14.4, "r²SCAN-D4": 14.47, "B2GP-PLYP-D3(BJ)": 14.42}, "agreement": "They agree on its sign, and span 0.07 eV (0% of ωB97M-V's).", "of_which_eV": {"zero-point": -0.06, "spin–orbit": -0.2}, "dissociation_energy_of_FeBr(CO)4⁺_into_these_in_ωB97M-V_eV": 6.49}, {"dissociative attachment": "e⁻ + FeBr(CO)4 → Fe(CO)4⁻ + Br", "eV": {"ωB97M-V": 0.77, "PBE0-D3(BJ)": 0.47, "r²SCAN-D4": 0.08, "B2GP-PLYP-D3(BJ)": 0.67}, "agreement": "They agree on its sign, and span 0.69 eV (90% of ωB97M-V's).", "of_which_eV": {"zero-point": -0.05, "spin–orbit": -0.15}, "dissociation_energy_of_FeBr(CO)4⁻_into_these_in_ωB97M-V_eV": 3.09}, {"dissociative attachment": "e⁻ + FeBr(CO)4 → Fe(CO)4 + Br⁻", "eV": {"ωB97M-V": -0.54, "PBE0-D3(BJ)": -0.61, "r²SCAN-D4": -0.67, "B2GP-PLYP-D3(BJ)": -0.49}, "agreement": "They agree on its sign, and span 0.18 eV (33% of ωB97M-V's).", "of_which_eV": {"zero-point": -0.06, "spin–orbit": 0.01}, "dissociation_energy_of_FeBr(CO)4⁻_into_these_in_ωB97M-V_eV": 1.79}, {"ion pair": "e⁻ + FeBr(CO)4 → Fe(CO)4⁺ + Br⁻ + e⁻", "eV": {"ωB97M-V": 6.42, "PBE0-D3(BJ)": 6.68, "r²SCAN-D4": 7.08, "B2GP-PLYP-D3(BJ)": 7.07}, "agreement": "They agree on its sign, and span 0.66 eV (10% of ωB97M-V's).", "of_which_eV": {"zero-point": -0.03, "spin–orbit": 0.01}}]}, {"parts": [{"species": "FeBr(CO)3", "name": "bromotricarbonyliron", "spins": {"FeBr(CO)3": "doublet", "FeBr(CO)3⁺": "quintet", "FeBr(CO)3⁻": "triplet"}, "in_ωB97M-V_eV": {"adiabatic ionisation energy": 7.46, "adiabatic electron affinity": 2.53}}, {"species": "CO", "name": "carbon monoxide", "spins": {"CO": "singlet", "CO⁺": "doublet"}, "in_ωB97M-V_eV": {"adiabatic ionisation energy": 14.21}, "notes": ["No form of CO⁻ was found that holds its electron and lies less than 1 eV above CO, in ωB97X-D3(BJ) and without zero-point energy."]}], "thresholds": [{"bond dissociation energy at 0 K": "FeBr(CO)4 → FeBr(CO)3 + CO", "eV": {"ωB97M-V": 0.89, "PBE0-D3(BJ)": 1.09, "r²SCAN-D4": 1.34, "B2GP-PLYP-D3(BJ)": 1.31}, "agreement": "They agree on its sign, and span 0.45 eV (51% of ωB97M-V's).", "of_which_eV": {"zero-point": -0.09, "spin–orbit": 0.0}}, {"dissociative ionisation": "e⁻ + FeBr(CO)4 → FeBr(CO)3⁺ + CO + 2 e⁻", "eV": {"ωB97M-V": 8.35, "PBE0-D3(BJ)": 8.87, "r²SCAN-D4": 9.9, "B2GP-PLYP-D3(BJ)": 9.69}, "agreement": "They agree on its sign, and span 1.55 eV (19% of ωB97M-V's).", "of_which_eV": {"zero-point": -0.18, "spin–orbit": 0.0}, "dissociation_energy_of_FeBr(CO)4⁺_into_these_in_ωB97M-V_eV": 0.44}, {"dissociative ionisation": "e⁻ + FeBr(CO)4 → FeBr(CO)3 + CO⁺ + 2 e⁻", "eV": {"ωB97M-V": 15.11, "PBE0-D3(BJ)": 15.07, "r²SCAN-D4": 15.18, "B2GP-PLYP-D3(BJ)": 15.33}, "agreement": "They agree on its sign, and span 0.26 eV (2% of ωB97M-V's).", "of_which_eV": {"zero-point": -0.08, "spin–orbit": 0.0}, "dissociation_energy_of_FeBr(CO)4⁺_into_these_in_ωB97M-V_eV": 7.19}, {"dissociative attachment": "e⁻ + FeBr(CO)4 → FeBr(CO)3⁻ + CO", "eV": {"ωB97M-V": -1.64, "PBE0-D3(BJ)": -1.66, "r²SCAN-D4": -1.66, "B2GP-PLYP-D3(BJ)": -0.73}, "agreement": "They agree on its sign, and span 0.93 eV (57% of ωB97M-V's).", "of_which_eV": {"zero-point": -0.14, "spin–orbit": 0.0}, "dissociation_energy_of_FeBr(CO)4⁻_into_these_in_ωB97M-V_eV": 0.69}, {"ion pair": "e⁻ + FeBr(CO)4 → FeBr(CO)3⁻ + CO⁺ + e⁻", "eV": {"ωB97M-V": 12.58, "PBE0-D3(BJ)": 12.32, "r²SCAN-D4": 12.17, "B2GP-PLYP-D3(BJ)": 13.3}, "agreement": "They agree on its sign, and span 1.13 eV (9% of ωB97M-V's).", "of_which_eV": {"zero-point": -0.13, "spin–orbit": 0.0}}]}], "notes": ["In ωB97M-V the lowest dissociative ionisation here is e⁻ + FeBr(CO)4 → FeBr(CO)3⁺ + CO + 2 e⁻, at 8.35 eV. It's the lowest in the other methods too.", "In ωB97M-V the lowest dissociative attachment here is e⁻ + FeBr(CO)4 → FeBr(CO)3⁻ + CO, at -1.64 eV. It's the lowest in the other methods too."]}, "structures": [{"species": "FeBr(CO)4", "spin": "doublet", "⟨S²⟩_in_ωB97M-V": 0.77, "spins_relaxed": ["doublet", "quartet"], "starts_relaxed": {"by the learned potential": 22, "by DFT": 3}, "in_ωB97X-D3(BJ)": {"parts": [{"part": "Fe", "count": 1, "Hirshfeld_charge_e": -0.01, "Hirshfeld_spin": 0.9}, {"part": "Br", "count": 1, "distances_Å": {"Fe–Br": 2.377}, "Hirshfeld_charge_e": -0.23, "Hirshfeld_spin": 0.06}, {"part": "CO", "count": 2, "distances_Å": {"Fe–C": 1.853}, "Hirshfeld_charge_e": 0.07, "Hirshfeld_spin": 0.01}, {"part": "CO", "count": 1, "distances_Å": {"Fe–C": 1.822}, "Hirshfeld_charge_e": 0.03, "Hirshfeld_spin": 0.01}, {"part": "CO", "count": 1, "distances_Å": {"Fe–C": 1.881}, "Hirshfeld_charge_e": 0.06, "Hirshfeld_spin": 0.01}], "angles_degrees": {"Br–Fe–C": [85, 110, 148], "C–Fe–C": [93, 95, 102, 168]}, "zero_point_energy_eV": 0.939, "atoms_Å": "Fe 0.000 0.000 0.000; Br -1.821 -0.918 -1.220; C 1.053 -0.833 -1.277; O 1.670 -1.356 -2.064; C 1.188 1.365 0.214; O 1.932 2.210 0.352; C -1.311 0.872 0.977; O -2.131 1.387 1.557; C 0.495 -1.157 1.398; O 0.771 -1.872 2.230"}}, {"species": "FeBr(CO)4⁺", "spin": "singlet", "spins_relaxed": ["singlet", "triplet", "quintet"], "electronic_energies_of_other_low_spins_over_this_one_eV": {"quintet": {"ωB97M-V": 0.13, "PBE0-D3(BJ)": 0.31, "r²SCAN-D4": 1.18, "B2GP-PLYP-D3(BJ)": 0.46}, "triplet": {"ωB97M-V": 0.25, "PBE0-D3(BJ)": 0.29, "r²SCAN-D4": 0.72, "B2GP-PLYP-D3(BJ)": 0.53}}, "starts_relaxed": {"by the learned potential": 60, "by DFT": 7}, "in_ωB97X-D3(BJ)": {"parts": [{"part": "Fe", "count": 1, "Hirshfeld_charge_e": 0.15}, {"part": "Br", "count": 1, "distances_Å": {"Fe–Br": 2.279}, "Hirshfeld_charge_e": -0.01}, {"part": "CO", "count": 2, "distances_Å": {"Fe–C": 1.909}, "Hirshfeld_charge_e": 0.21}, {"part": "CO", "count": 1, "distances_Å": {"Fe–C": 1.885}, "Hirshfeld_charge_e": 0.22}, {"part": "CO", "count": 1, "distances_Å": {"Fe–C": 1.835}, "Hirshfeld_charge_e": 0.21}], "angles_degrees": {"Br–Fe–C": [85, 106, 160], "C–Fe–C": [93, 94, 170]}, "zero_point_energy_eV": 0.961, "atoms_Å": "Fe 0.000 0.000 0.000; Br -1.731 -1.067 -1.029; C 1.096 -0.876 -1.295; O 1.699 -1.416 -2.066; C 1.287 1.320 0.395; O 2.044 2.115 0.612; C -1.353 0.791 1.091; O -2.176 1.222 1.712; C 0.550 -1.118 1.347; O 0.840 -1.842 2.151"}}, {"species": "FeBr(CO)4⁻", "spin": "singlet", "spins_relaxed": ["singlet", "triplet"], "starts_relaxed": {"by the learned potential": 22, "by DFT": 4}, "in_ωB97X-D3(BJ)": {"parts": [{"part": "Fe", "count": 1, "Hirshfeld_charge_e": -0.14}, {"part": "Br", "count": 1, "distances_Å": {"Fe–Br": 2.492}, "Hirshfeld_charge_e": -0.35}, {"part": "CO", "count": 3, "distances_Å": {"Fe–C": 1.795}, "Hirshfeld_charge_e": -0.13}, {"part": "CO", "count": 1, "distances_Å": {"Fe–C": 1.747}, "Hirshfeld_charge_e": -0.11}], "angles_degrees": {"Br–Fe–C": [87, 180], "C–Fe–C": [93, 120]}, "zero_point_energy_eV": 0.948, "atoms_Å": "Fe 0.000 0.000 0.000; Br -0.440 2.448 -0.151; C -0.714 -0.134 -1.641; O -1.172 -0.221 -2.691; C 1.735 0.419 0.188; O 2.845 0.689 0.308; C -1.071 -0.010 1.441; O -1.755 -0.015 2.363; C 0.307 -1.716 0.103; O 0.508 -2.848 0.169"}}], "notes_on_the_results": {"doubts": ["ωB97M-V lies 0.52 eV outside the other functionals' range for e⁻ + FeBr(CO)4 → FeBr(CO)3⁺ + CO + 2 e⁻, so the main value is unsure. In smaller compounds of transition metals where it did so, CCSD(T) usually lay towards the others.", "The double hybrid lies 1.07 eV outside the other functionals' range for the vertical electron affinity (and over 0.6 eV for the adiabatic electron affinity, the anion's vertical detachment energy and 2 thresholds). Either side may be wrong, as where one determinant describes a species badly.", "The quintet of FeBr(CO)4⁺ lies too close to its singlet to be sure of its spin.", "The methods disagree on the spin of Fe(CO)4: the singlet is lower in B2GP-PLYP-D3(BJ), by up to 1.11 eV. The relaxed Fe(CO)4 is taken as the triplet in every method.", "In the reference determinant of B2GP-PLYP-D3(BJ), Fe(CO)4 is a mixture of spins (⟨S²⟩ is 2.44, against 2.00 for a pure triplet), which makes B2GP-PLYP-D3(BJ) less sure.", "The methods disagree on the spin of Fe(CO)4⁺: the quartet is lower in ωB97M-V, by up to 0.05 eV. The relaxed Fe(CO)4⁺ is taken as the doublet in every method.", "In the reference determinant of B2GP-PLYP-D3(BJ), Fe(CO)4⁻ is a mixture of spins (⟨S²⟩ is 1.73, against 0.75 for a pure doublet), which makes B2GP-PLYP-D3(BJ) less sure.", "The methods disagree on the spin of FeBr(CO)3: the quartet is lower in ωB97M-V, by up to 0.05 eV. The relaxed FeBr(CO)3 is taken as the doublet in every method.", "In the reference determinant of B2GP-PLYP-D3(BJ), FeBr(CO)3⁻ is a mixture of spins (⟨S²⟩ is 3.02, against 2.00 for a pure triplet), which makes B2GP-PLYP-D3(BJ) less sure."]}, "run_times": ["search over shapes, conformers and spins, with the learned potential OrbMol-v2, 2 runs (8 to 10 atoms): 26 to 35 s each on 4 vCPUs (AMD EPYC).", "ωB97X-D3(BJ) relaxations of a neutral species, with its vibrations, and its single points in four functionals and with spin–orbit coupling, and its ions at that structure, its Hartree–Fock orbitals and its dipole in small fields, in PySCF, 3 runs (8 to 10 atoms): 2,067 to 4,446 s each on 8 vCPUs (AMD EPYC).", "search over the ions' shapes, conformers and spins, with the learned potential OrbMol-v2, 3 runs (8 to 10 atoms): 37 to 69 s each on 4 vCPUs (AMD EPYC).", "ωB97X-D3(BJ) relaxations of a cation, with its vibrations, and its single points in four functionals and with spin–orbit coupling, in PySCF, 3 runs (8 to 10 atoms): 1,771 to 4,921 s each on 8 vCPUs (AMD EPYC).", "ωB97X-D3(BJ) relaxations of an anion, with its vibrations, and its single points in four functionals and with spin–orbit coupling, in PySCF, 3 runs (8 to 10 atoms): 2,452 to 3,367 s each on 8 vCPUs (AMD EPYC).", "ωB97X-D3(BJ) relaxations of a neutral species, with its vibrations, and its single points in four functionals and with spin–orbit coupling, and its ions at that structure, its Hartree–Fock orbitals and its dipole in small fields, in PySCF, 2 runs (1 to 2 atoms): 18 to 21 s each on 4 vCPUs (AMD EPYC).", "ωB97X-D3(BJ) relaxations of a cation, with its vibrations, and its single points in four functionals and with spin–orbit coupling, in PySCF, 2 runs (1 to 2 atoms): 17 to 26 s each on 4 vCPUs (AMD EPYC).", "ωB97X-D3(BJ) relaxations of an anion, with its vibrations, and its single points in four functionals and with spin–orbit coupling, in PySCF (1 atoms): 22 s on 4 vCPUs (AMD EPYC).", "ωB97X-D3(BJ) relaxations of an anion, in PySCF (2 atoms): 14 s on 4 vCPUs (AMD EPYC)."]}